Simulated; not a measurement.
{"formula": "Rb2CaP2O6", "space_group": "R-3m", "property": "phonon spectrum", "method": {"name": "harmonic phonons by finite displacements in r²SCAN", "program": "The DFT code for the forces and phonopy 4.13 for the interpolation, with our own scripts for the force constants and sums", "known_error": "In our tests of r²SCAN on insulators without moments, the highest optical frequency at Γ, without any longitudinal shift, was typically 1.3% from the measured one (91 crystals) and the entropy at 298 K 1.2% (62), with nine in ten within about 6 and 4%, but one soft polar mode was 30% too low."}, "notes": ["The force constants are from frozen waves at 8 distinct wavevectors, on a superlattice that is at least 17 Å across.", "The LO–TO splitting is from Born charges and ε∞ found by perturbation theory with r²SCAN.", "The optical frequencies at Γ are without the shift of the longitudinal modes.", "The sums over the modes are given whether or not the crystal survives to each temperature, and leave out anharmonicity and thermal expansion.", "An instability between the calculated wavevectors could be missed, as could a weak one to a uniform strain.", "The Debye temperature is that of a Debye spectrum with the same mean frequency, and can lie far from the usual one, which rests on the sound waves.", "The dispersion's lines are in the reciprocal axes of the conventional cell, and run from Γ up to the wave that doubles the primitive cell. A point with * is interpolated, which is least sure for the lowest branches, and can make a real mode imaginary. At ζ = 0 the longitudinal modes have their shift for that direction.", "Wavevectors q are in the reciprocal axes of the conventional cell.", "The remaining notes are on the crystal's structure and ground state.", "The gap in r²SCAN is typically 20 to 30% too narrow, by our tests."], "structure": {"cell": {"a": 5.883, "c": 17.136}, "sites": [["Rb", "6c", 0, 0, 0.2281], ["Ca", "3a", 0, 0, 0], ["P", "6c", 0, 0, 0.4362], ["O", "18h", 0.1445, 0.8555, 0.5889]], "relaxed_in": "r²SCAN", "starting_structure": "a calculated one from the Alexandria database"}, "values": {"has_imaginary_modes": false, "highest_frequency_cm-1": 1156, "optical_frequencies_at_gamma_cm-1": [52, 52, 65, 72, 127, 127, 132, 132, 143, 179, 197, 197, 250, 262, 262, 316, 326, 326, 456, 456, 503, 503, 503, 665, 920, 1039, 1052, 1052, 1073, 1073], "highest_longitudinal_frequency_at_gamma_cm-1": 1156, "frequencies_at_zone_boundary_cm-1": {"q = (1/2, 0, 1/2)": [54, 59, 69, 90, 103, 106, 122, 122, 125, 136, 163, 189, 192, 201, 219, 220, 243, 251, 309, 330, 340, 453, 470, 507, 512, 514, 663, 920, 1036, 1059, 1061, 1065, 1152], "q = (0, 1/2, 1)": [56, 59, 79, 88, 93, 109, 114, 116, 127, 153, 154, 166, 172, 186, 208, 238, 262, 270, 292, 310, 342, 467, 468, 496, 509, 536, 662, 918, 1035, 1050, 1074, 1090, 1120], "q = (0, 0, 3/2)": [63, 64, 64, 65, 65, 65, 131, 131, 138, 138, 155, 170, 170, 209, 217, 217, 224, 224, 321, 321, 356, 464, 464, 501, 501, 559, 663, 966, 1037, 1058, 1058, 1066, 1066]}, "dispersion_cm-1": {"(ζ, 0, 0)": {"ζ = 0": [0, 0, 0, 52, 52, 65, 72, 127, 127, 132, 143, 144, 179, 197, 210, 250, 261, 316, 324, 326, 326, 456, 465, 503, 503, 503, 665, 920, 1039, 1052, 1052, 1073, 1156], "ζ = 3/4": [55, 62, 67, 77, 87, 93, 119, 128, 132, 138, 159, 159, 180, 200, 218, 222, 227, 263, 316, 325, 338, 459, 471, 501, 504, 543, 662, 934, 1037, 1058, 1063, 1065, 1117], "ζ = 3/2": [56, 59, 79, 88, 93, 109, 114, 116, 127, 153, 154, 166, 172, 186, 208, 238, 262, 270, 292, 310, 342, 467, 468, 496, 509, 536, 662, 918, 1035, 1050, 1074, 1090, 1120]}, "(ζ, ζ, 0)": {"ζ = 0": [0, 0, 0, 52, 52, 65, 72, 127, 127, 132, 143, 144, 179, 197, 210, 250, 261, 316, 324, 326, 326, 456, 465, 503, 503, 503, 665, 920, 1039, 1052, 1052, 1073, 1156], "ζ = 1/3*": [55, 58, 90, 93, 95, 109, 120, 123, 135, 153, 158, 169, 181, 182, 226, 229, 246, 260, 300, 325, 334, 463, 469, 499, 508, 529, 662, 917, 1035, 1057, 1065, 1080, 1138], "ζ = 1/2": [56, 59, 79, 88, 93, 109, 114, 116, 127, 153, 154, 166, 172, 186, 208, 238, 262, 270, 292, 310, 342, 467, 468, 496, 509, 536, 662, 918, 1035, 1050, 1074, 1090, 1120]}, "(0, 0, ζ)": {"ζ = 0": [0, 0, 0, 52, 52, 65, 99, 127, 127, 132, 132, 143, 179, 197, 197, 261, 261, 300, 316, 326, 326, 456, 456, 503, 503, 566, 665, 960, 1039, 1052, 1052, 1073, 1073], "ζ = 3/4*": [41, 41, 59, 60, 60, 66, 117, 127, 127, 137, 137, 148, 175, 199, 199, 252, 252, 257, 321, 321, 344, 460, 460, 502, 502, 560, 665, 962, 1040, 1055, 1055, 1070, 1070], "ζ = 3/2": [63, 64, 64, 65, 65, 65, 131, 131, 138, 138, 155, 170, 170, 209, 217, 217, 224, 224, 321, 321, 356, 464, 464, 501, 501, 559, 663, 966, 1037, 1058, 1058, 1066, 1066]}}, "density_of_states": {"bin_width_cm-1": 100, "percent_of_modes": [16, 25, 13, 9, 7, 8, 3, 0, 0, 3, 12, 3]}, "mean_frequency_cm-1": 394, "mean_frequency_by_element_cm-1": {"Rb": 88, "Ca": 228, "P": 602, "O": 454}, "debye_temperature_of_the_mean_frequency_K": 756, "widest_gap_cm-1": 252, "branch_groups": [{"branches": 21, "range_cm-1": [0, 356], "kinetic_energy_percent": {"O": 48, "Rb": 29, "Ca": 14}}, {"branches": 2, "range_cm-1": [453, 474], "kinetic_energy_percent": {"O": 81, "P": 18}}, {"branches": 3, "range_cm-1": [496, 566], "kinetic_energy_percent": {"O": 62, "P": 36}}, {"branches": 1, "range_cm-1": [662, 665], "kinetic_energy_percent": {"P": 59, "O": 41}}, {"branches": 1, "range_cm-1": [917, 966], "kinetic_energy_percent": {"O": 92}}, {"branches": 1, "range_cm-1": [1035, 1040], "kinetic_energy_percent": {"O": 77, "P": 23}}, {"branches": 4, "range_cm-1": [1050, 1156], "kinetic_energy_percent": {"O": 58, "P": 42}}], "zero_point_energy_meV_per_atom": 73.3, "vibrational_free_energy_meV_per_atom": {"50 K": 73, "100 K": 70, "200 K": 57, "298 K": 37, "600 K": -60, "1000 K": -243}, "vibrational_entropy_J_per_K_mol_atoms": {"50 K": 2.6, "100 K": 7.7, "200 K": 16.6, "298 K": 23.4, "600 K": 37.7, "1000 K": 49.5}, "isochoric_heat_capacity_J_per_K_mol_atoms": {"50 K": 4.9, "100 K": 10.1, "200 K": 15.5, "298 K": 18.3, "600 K": 22.3, "1000 K": 23.9}, "isochoric_specific_heat_at_298_K_J_per_g_K": 0.547, "mean_on_site_force_constant_N_per_m": {"Rb": 46, "Ca": 135, "P": 910, "O": 305}, "rms_displacement_along_one_axis_at_298_K_Å": {"Rb": 0.125, "Ca": 0.08, "P": 0.077, "O": 0.113}, "rms_displacement_along_one_axis_at_0_K_Å": {"Rb": 0.05, "Ca": 0.046, "P": 0.042, "O": 0.065}, "rms_displacement_by_axis_at_298_K_Å": {"Rb": {"c": 0.16, "perpendicular to c": 0.104}, "Ca": {"c": 0.083, "perpendicular to c": 0.079}, "P": {"c": 0.075, "perpendicular to c": 0.078}, "O": {"c": 0.124, "perpendicular to c": 0.108}}}, "ground_state": {"method": "r²SCAN", "program": "dft", "energy_above_hull_meV_per_atom": 0, "magnetic_order": "none"}, "notes_on_the_results": {"notes": ["The zone's boundary is listed only where a wave doubles the cell. The softest mode there has 98% of its kinetic energy on Rb, and moves the atoms mostly along c. Rb moves furthest."]}, "run_times": {"this_property": ["r²SCAN single point, 40 runs: from 11 s (11 atoms, 4×4×4 k-mesh) to 47 s (22 atoms, 32 k-points) on 4 vCPUs (Intel Xeon), summing to 19 min.", "r²SCAN single point, 38 runs (44 atoms, 16 k-points): 7 to 32 s each on 16 vCPUs, summing to 12 min.", "r²SCAN DFPT permittivity and Born charges with their ground state (11 atoms, 4×4×4 k-mesh, further k-points of its own for the field's response): 12 s on 16 vCPUs (Intel Xeon).", "phonopy, phonon spectrum and thermal properties from given force constants (11 atoms): 10 s on 4 vCPUs (Intel Xeon).", "phonopy, phonon density of states from given force constants (11 atoms): 5 s on 4 vCPUs (Intel Xeon).", "phonopy, phonon dispersion from given force constants (11 atoms): 3 s on 4 vCPUs (Intel Xeon).", "Together these used 4.6 vCPU-hours."]}}